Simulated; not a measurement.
{"formula": "Tl2CoBr4", "space_group": "P2_1/m", "property": "refractive index and optical absorption", "method": {"name": "r²SCAN+U+rVV10 by independent particles, moved to HSE06's gap, without excitons, local fields, phonons or spin–orbit coupling", "program": "dft", "known_error": "We have no test on magnets, and in our tests on 54 other crystals with direct gaps over 1.2 eV, it missed the refractive index measured below the gap by 3% on average."}, "notes": ["In a magnet one shift for all transitions is crude, and those within an ion's own shell, which colour many such crystals, are missing. If p, d or f levels of Tl form a band edge, spin–orbit coupling mixes them, which can brighten a weak or forbidden transition, though not one that parity forbids, and can shrink the spread between polarisations.", "Spin–orbit coupling, which is left out, narrows the band gap by an estimated 0.06 eV, and may move the onsets by as much.", "The onsets share the error of HSE06's gap. In our tests on 44 magnetic insulators of 3d metals, HSE06 missed the measured gap, mostly an edge of absorption, by 0.7 eV on average, and was usually too wide.", "The remaining notes are on the crystal's structure and ground state.", "In our tests on five chlorides and bromides, the gap in r²SCAN with a U was up to 1.5 eV too narrow.", "r²SCAN+U+rVV10 can choose the wrong magnetic order, or give one to a crystal that really has none."], "values": {"refractive_index_at_long_wavelengths": 2.05, "electronic_permittivity": 4.21, "refractive_index_at_589_nm": 2.12, "refractive_index_at_589_nm_by_polarisation": {"along b": 2.08, "nearly perpendicular to the bc plane": 2.12, "at 4° from c": 2.17}, "birefringence_at_long_wavelengths": 0.08, "birefringence_at_589_nm": 0.09, "abbe_number": 20, "onset_of_direct_absorption_at_1_per_μm_eV": 3.78, "onset_above_band_gap_eV": 0.19, "onset_of_direct_absorption_at_10_per_μm_eV": 4.62, "direct_absorption_at_589_nm_per_μm": 0, "efficiency_of_an_ideal_solar_cell_0.5_μm_thick_by_direct_absorption_percent": 0.3}, "structure": {"cell": {"a": 6.924, "b": 7.269, "c": 9.39, "beta": 109.81}, "sites": [["Tl", "2e", 0.1972, 0.25, 0.0361], ["Tl", "2e", 0.2923, 0.25, 0.585], ["Co", "2e", 0.7993, 0.25, 0.2159], ["Br", "2e", 0.5697, 0.25, 0.3579], ["Br", "2e", 0.6254, 0.25, 0.9449], ["Br", "4f", -0.0288, 0.4921, 0.7147]], "relaxed_in": "r²SCAN+U+rVV10 (U = 2.3 eV on Co)", "starting_structure": "a calculated one, made by putting other elements into a structure from the Materials Project or the Crystallography Open Database and relaxing it with the learned potential PET-OMat"}, "ground_state": {"method": "r²SCAN+U+rVV10", "program": "dft", "energy_above_hull_meV_per_atom": 6, "magnetic_order": "antiferromagnetic"}, "notes_on_the_results": {"notes": ["Every transition is moved up by 0.80 eV, which makes the least direct gap 3.71 eV, as in HSE06. The band gap in HSE06 is 3.60 eV, and without phonons nothing is absorbed between the two.", "The transition across r²SCAN+U+rVV10's least direct gap is weak: its Kane energy 2|p|²/m is 0.02 eV, as a mean over polarisations. The first transition at that point whose mean Kane energy is 1 eV or more lies 1.39 eV higher.", "Some polarisation reaches 1 per μm at 3.74 eV, and at 3.83 eV all of them do, a spread of 0.09 eV. The first polarisation lies at 49° from b and the last at 38° from b, 79° apart.", "Up to 11 eV, the mean ε₂, smoothed by 0.1 eV, has a peak of 7.1 at 6.2 eV."]}, "run_times": {"this_property": ["HSE06 single point with band energies (28 atoms, 9 k-points, bands at 8 k-points, spin-polarised): 65 s on 32 vCPUs (AMD EPYC).", "r²SCAN+U+rVV10 single point with independent-particle optics (28 atoms, 45 k-points, 316 bands, k·p interpolation between the k-points, spin-polarised): 3.9 min on 16 vCPUs (AMD EPYC).", "r²SCAN+U+rVV10 single point with independent-particle optics (28 atoms, 45 k-points, 1 k-point for the optics, 83 empty bands, spin-polarised): 1.7 min on 16 vCPUs (AMD EPYC).", "Together these used 2.1 vCPU-hours."]}}